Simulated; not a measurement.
{"formula": "Gd(OH)Se", "space_group": "P2_1/m", "property": "orbital make-up of the electronic states", "method": {"name": "r²SCAN, with Löwdin's projections of the states", "program": "our DFT code", "known_error": "In our tests on 61 crystals, our DFT code and VASP agreed within 0.05 eV on a centre and 1 point on a share nine times in ten, but another choice of orbitals often changes a share by 10 to 60% of itself, and typically moves a centre by 0.1 eV, or by 0.3 for an early metal's d and 0.7 for a metal's p."}, "notes": ["Our DFT code projects the states on free atoms' orbitals, made orthogonal by Löwdin's method, and our own script averages over energy, so counts and shares are approximate.", "A shell's centre is the mean energy of the middle 80% of its filled states, over all its element's atoms, and its marks are the means around their 10% and 90% points. Its count includes its share of the bonds, so a formally empty shell has one too.", "What a shell has below the lowest energy that is counted, as in the 2s bands of N, O and F, is left out, so its count can be short.", "r²SCAN puts Gd's filled 4f states about 3 eV too high, and its empty ones too low.", "Energies are from the valence-band top, and states are counted down to −12 eV. A shell may have gaps between its marks, so its centre is a mean and needn't be a level. Weight in a distant band can pull a mark far out, and the centre too.", "The shares of the highest filled and the lowest empty state are means over any states that are degenerate with them. Those within 0.3 eV can differ, since a flatter band nearby can outweigh that state.", "The rest of the states lies in shells that aren't named, such as most elements' outer s, or in no orbital, as between the atoms. Most metals' empty p shells aren't projected on, so their neighbours' counts and shares take in part of that weight.", "The d shell of Gd is wide enough to take in part of the neighbours' states, so its weight in the filled states can be too high.", "These states are calculated without spin–orbit coupling, which would split Gd 4f and Se 4p.", "The remaining notes are on the crystal's structure and ground state.", "The gap in r²SCAN is typically 20 to 30% too narrow, by our tests.", "r²SCAN can choose the wrong magnetic order, or give one to a crystal that really has none."], "structure": {"cell": {"a": 5.757, "b": 4.063, "c": 6.519, "beta": 114.31}, "sites": [["Gd", "2e", 0.1478, 0.25, 0.2808], ["O", "2e", 0.8297, 0.25, 0.9055], ["H", "2e", 0.6567, 0.25, 0.8959], ["Se", "2e", 0.6862, 0.25, 0.3539]], "relaxed_in": "r²SCAN", "starting_structure": "a calculated one, made by putting other elements into a structure from the Materials Project or the Crystallography Open Database and relaxing it with the learned potential PET-OMat"}, "values": {"filled_shells": {"Gd 5d": {"electrons_per_atom": 1.5, "centre_eV": -3.43, "lower_mark_eV": -10.0, "upper_mark_eV": -1.0}, "Gd 4f": {"electrons_per_atom": 7.1, "centre_eV": -4.37, "lower_mark_eV": -4.6, "upper_mark_eV": -4.0}, "O 2p": {"electrons_per_atom": 4.9, "centre_eV": -4.82, "lower_mark_eV": -7.4, "upper_mark_eV": -2.9}, "H 1s": {"electrons_per_atom": 0.3, "centre_eV": -7.3, "lower_mark_eV": -7.7, "upper_mark_eV": -5.5}, "Se 4p": {"electrons_per_atom": 4.8, "centre_eV": -1.46, "lower_mark_eV": -2.8, "upper_mark_eV": -0.6}}, "shares_within_0.3_eV_of_the_valence_band_top_percent": {"Se 4p": 84, "Gd 5d": 8, "O 2p": 4, "Gd 4f": 3, "the rest": 1}, "shares_within_0.3_eV_of_the_conduction_band_bottom_percent": {"Gd 4f": 93, "Gd 5d": 5, "the rest": 1}, "shares_of_the_highest_filled_state_percent": {"Se 4p": 87, "Gd 5d": 5, "Gd 4f": 4, "O 2p": 4, "the rest": 1}, "shares_of_the_lowest_empty_state_percent": {"Gd 5d": 53, "Gd 4f": 38, "Se 4p": 4, "O 2p": 1, "the rest": 4}}, "ground_state": {"method": "r²SCAN", "program": "our DFT code", "energy_above_hull_meV_per_atom": 0, "magnetic_order": "antiferromagnetic"}, "run_times": {"this_property": ["Our DFT code, r²SCAN single point with density of states (16 atoms, 80 k-points, 810-point k-mesh for the density of states, spin-polarised): 95 s on 16 vCPUs (Intel Xeon)."]}}